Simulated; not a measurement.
{"formula": "AgAlCr4S8", "space_group": "F-43m", "property": "band gap and magnetic moments under pressure", "method": {"name": "r²SCAN, from cells of slightly less and more volume with the shape and atoms relaxed, at 0 K", "program": "dft", "known_error": "In our tests of r²SCAN on nine mostly stiff crystals without moments, the gap's dE/d ln V was on average 1.0 eV from the measured one and its dE/dP 7 meV per GPa, though a soft crystal's error per GPa can be many times that, and those tests say nothing of a magnet's slopes."}, "notes": ["The remaining notes are on the crystal's structure and ground state.", "r²SCAN can choose the wrong magnetic order, or give one to a crystal that really has none."], "caution": "Some of these results are doubtful; see the notes after them.", "values": {"gap_slope_with_pressure_meV_per_GPa": null, "gap_slope_with_log_volume_eV": null, "least_direct_gap_slope_with_log_volume_eV": null, "log_moment_slope_with_log_volume": 0.4, "hydrostatic_bulk_modulus_GPa": 92.4}, "structure": {"cell": {"a": 10.09}, "sites": [["Ag", "4a", 0, 0, 0], ["Al", "4c", 0.25, 0.25, 0.25], ["Cr", "16e", 0.628, 0.628, 0.628], ["S", "16e", 0.3816, 0.3816, 0.3816], ["S", "16e", 0.8607, 0.8607, 0.8607]], "relaxed_in": "r²SCAN", "starting_structure": "a calculated one from the Materials Project"}, "ground_state": {"method": "r²SCAN", "program": "dft", "energy_above_hull_meV_per_atom": 0, "band_gap_eV": 1.64, "magnetic_order": "antiferromagnetic"}, "notes_on_the_results": {"notes": ["With 2% less and more volume (steps of 0.02 in ln V), and the shape and atoms relaxed, in the same magnetic order, the pressure changes by +1.93 and −1.76 GPa, which is a bulk modulus of 92.4 GPa.", "The r²SCAN gap changes by −59 meV when squeezed and by +21 meV when stretched. Those make no single slope. The squeezed side alone gives a dE/d ln V of 2.95 eV and the stretched side 1.03, and neither counts as a result.", "The least direct gap changes by −50 meV when squeezed and by −19 meV when stretched. Those make no single slope. The squeezed side alone gives a dE/d ln V of 2.50 eV and the stretched side −0.95, and neither counts as a result.", "The integral of the spin density's size, which is 0.97 μB per atom, changes by −0.80% when squeezed and by +0.81% when stretched, so d ln m/d ln V is 0.40.", "The remaining notes are on the crystal's structure and ground state.", "In its magnetic order, a distortion strains the crystal by up to 0.2%, which is averaged out in the structure that is given.", "Without a U, the gap in r²SCAN of a compound with moments on an open d shell can be several times too narrow."]}, "run_times": {"this_property": ["r²SCAN relaxation in a fixed cell, 5 runs (28 atoms, 72 k-points, spin-polarised): from 33 s (1 step) to 98 s (4 steps) on 16 vCPUs (AMD EPYC), summing to 5.0 min.", "r²SCAN single point with band energies, 3 runs (28 atoms, 72 k-points, bands at 21 k-points, spin-polarised): 37 to 46 s each on 16 vCPUs (AMD EPYC), summing to 2.0 min.", "Together these used 1.9 vCPU-hours."]}}